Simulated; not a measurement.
{"formula": "Zr3Ni2IrZn3", "space_group": "P-62m", "property": "Mössbauer parameters", "of": {"nucleus": "193Ir"}, "method": {"name": "r²SCAN", "program": "dft", "known_error": "These runs use's own PAW data, which differ from the ground state's."}, "notes": ["Spin–orbit coupling is left out, which can move the gradients at and beside Ir. In our tests it moved some heavy elements' by next to nothing, and Bi's in Bi₂Se₃ by over half."], "values": {"sites": {"Ir": {"isomer_shift_mm_per_s": 0.48, "quadrupole_splitting_mm_per_s": 3.66, "Vzz_1e21_V_per_m2": 23.8, "asymmetry": 0, "Vzz_axis": "along c"}}}, "structure": {"cell": {"a": 7.073, "c": 3.299}, "sites": [["Zr", "3f", 0.3937, 0, 0], ["Ni", "2d", "1/3", "2/3", 0.5], ["Ir", "1a", 0, 0, 0], ["Zn", "3g", 0.7176, 0, 0.5]], "relaxed_in": "r²SCAN", "starting_structure": "a calculated one from the Open Quantum Materials Database"}, "ground_state": {"method": "r²SCAN", "program": "dft", "energy_above_hull_meV_per_atom": 73, "magnetic_order": "none"}, "notes_on_the_results": {"notes": ["The parameters are for atoms at rest. Velocities are for the γ ray of 73 keV. The splitting has the sign of eQVzz, for the ground level's tabulated quadrupole moment Q of +751 mb (Stone, IAEA, INDC(NDS)-0833, 2021).", "By Löwdin's projections in the DFT code, Ir's d orbitals hold 8.33 electrons, and dxy + dx²−y² − (dxz + dyz)/2 − dz² is +0.09, with z along the axis of Vzz. These counts move charge from anions to cations, so they compare only between sites with like neighbours, and to about 0.03 electron. A positive imbalance makes Vzz more positive, but uneven p orbitals, which aren't counted, often outweigh it.", "The isomer shift is against Ir metal, from the density at the nucleus by a straight line that is fitted to the measured shifts of 7 sites. So few sites make the known error itself unsure, and five of them are complex ions, which we calculated in salts of our own choice."]}, "run_times": {"this_property": ["r²SCAN single point with electric field gradients (9 atoms, 3,600 k-points): 2.5 min on 4 vCPUs (Intel Xeon).", "r²SCAN single point with electric field gradients on a coarser k-mesh as a check (9 atoms, 1,539 k-points): 74 s on 4 vCPUs (Intel Xeon).", "r²SCAN single point (9 atoms, 735 k-points): 50 s on 4 vCPUs (Intel Xeon).", "Together these used 18 vCPU-minutes."]}}